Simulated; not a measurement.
{"film": "amorphous InGaZnO₄ of low density (4.75 g/cm³)", "defect": "an oxygen vacancy", "method": "Plane-wave PAW DFT in VASP 6.6.1, with the potentials In_d, Ga_d_GW, Zn, O and H, at 450 eV, in a periodic amorphous cell of about 72 metal atoms, made self-consistent at the one k-point (¼, ¼, ¼). Each run begins with a rough one in PBEsol, which in a charged cell gives a BRMIX warning, as it starts from neutral atoms. Every run is a single point at a structure that r²SCAN relaxed in our DFT code, in a cell that a learned potential had quenched. A defect's structure is a minimum from a search about one site. It needn't be the lowest there, nor its charge the stable one. The cell has one defect for about 100 O, and a uniform background cancels any charge. Its O are matched to the perfect film's by the least movement, which also names any vacant site, and a distance from the defect is from the nearest of that site and its H. r²SCAN and LAK are meta-GGAs, and HSE06 is a screened hybrid. A quadrupole coupling, as NMR sees it, is C_Q = eQV_zz/h, where V_zz is the largest principal value in size of the electric field gradient at the nucleus, with the atoms at rest and no spin. η is that tensor's asymmetry, from 0 to 1, and near 1 the sign of C_Q means little. Q is 2.85783 for ²H, −25.58 for ¹⁷O, 772 for ¹¹⁵In, 107 for ⁷¹Ga and 122 for ⁶⁷Zn, in mb (Pyykkö, Mol. Phys. 116, 1328, 2018), the last good to 8%. The cores are frozen, so their polarisation is left out. The atoms described are any H, any hydroxyl's O, the nearest metal to any H on metal and, where electrons are trapped, the nearby metal or pair of metals whose spheres gain most s electrons in r²SCAN. Beside an H, those must also match the metals that hold the electrons in our DFT code. If that leaves no O or no metal, the most changed one is added, which is that within 4 Å whose 1s level the defect moves most, up or down. In, Ga and Zn count as bonded to O within 2.65, 2.35 and 2.5 Å, and to H within 2.45, 2.2 and 2.25, and H to O within 1.3.", "film's_making": "The film is modelled by 8 cubic, periodic and stoichiometric cells of 168 atoms, with no surface and no hydrogen of their own. A learned potential cooled each from a melt, at 10 K/ps from 1,900 to 700 K, in a swollen box that it then released, which left it less dense, with wider voids. r²SCAN relaxed the cells to zero pressure, though a cube keeps a shear stress of about 1 GPa, and aged them: it put a vacancy (neutral, and +2) or a proton at each O, or a hydride beside each metal atom, relaxed, undid that and relaxed again, and kept any form that was over 0.04 eV lower with no O–O or metal–metal bond. A wider search can still find lower ones. A sputtered or ALD film isn't made so, and its structure may differ.", "known_errors": "Against PySCF's r²SCAN with all electrons in 11 small molecules, the gradients at In, Ga and Zn were on average 10 to 12% too small with the usual potentials, and 2 to 4% with semicore ones, which free the next s and p shells. With either they were about 4% too small at O, and 3% too large at H. In four cells of amorphous InGaZnO₄, semicore potentials raised In's by 10%, Ga's by 9% and Zn's by 4%. No value here is corrected for that. In five defects' cells with the usual potentials, a cutoff of 600 eV or four k-points moved an element's in r²SCAN by under 1% on average. No larger cell was tried, and no second code has repeated a film.", "lab_check": "Against seven measured couplings of Zn, Ga and O in crystalline oxides and hydroxides, r²SCAN's median miss was 20%, which misses our bar of 15%, LAK's 20% and HSE06's 18%. r²SCAN's were 20 to 26% too small at three Ga, 43% at the one Zn, and up to 17% too large at three O. With semicore potentials, which we tried afterwards, its median miss was 18%. We found none at In or H, or in a film.", "series": "Quadrupole couplings: oxygen vacancies in amorphous InGaZnO₄ of low density (4.75 g/cm³)", "cell": {"name": "cell 2, site 127", "atoms_with_no_defect": "In24 Ga24 Zn24 O96", "side_Å": 13.91, "film's_density_g/cm³": 4.75}, "charge": "0", "metals_about_the_vacant_site_in_the_perfect_film": "InGa2", "atoms_within_4_Å_of_the_defect_or_described_below,_by_their_numbers_in_this_cell,_xyz_in_Å": "the vacant site: 0.00 0.00 0.00; Ga 46: -0.14 1.51 -0.06; In 16: -1.12 -0.82 -1.28; O 158: 0.73 -1.98 -1.24; O 96: -1.04 1.97 1.47; Ga 36: 2.28 -1.23 -0.71; O 131: 2.34 0.36 -1.67; O 100: 1.59 2.45 0.46; O 74: -2.39 -1.86 0.10; O 146: -0.25 2.54 -1.69; Zn 65: -1.76 -1.94 1.87; Zn 69: -0.67 0.95 3.04; O 89: 2.75 -1.77 0.97; Zn 57: 2.48 2.19 -1.16; O 166: -2.06 0.29 -2.83; Zn 53: 2.27 -0.61 2.65; O 133: 1.35 1.07 3.20; O 144: -1.40 -0.80 3.33; Ga 26: -1.11 1.80 -3.18; Zn 66: 2.67 2.02 2.02; O 154: -1.17 -2.38 -2.99", "nuclei": [{"nucleus": "¹⁷O of atom 100", "is": "the most changed O within 4 Å", "neighbours_(and_how_many_O_each_metal_has)": "Zn at 1.87 Å (3 O), Zn at 1.95 Å (4 O), Ga at 2.04 Å (3 O)", "from_the_defect_Å": 2.96, "in_the_perfect_film": "Zn at 1.90 Å (3 O), Ga at 1.94 Å (4 O), Zn at 1.98 Å (4 O), In at 2.48 Å (6 O)", "moved_from_there_Å": 0.22, "in_the_perfect_film_in_r²SCAN": {"C_Q_MHz": 2.98, "η": 0.71}, "C_Q_MHz": {"r²SCAN": 3.22, "LAK": 3.06, "HSE06": 3.34}, "η": {"r²SCAN": 0.6, "LAK": 0.6, "HSE06": 0.61}}, {"nucleus": "⁷¹Ga of atom 46", "is": "a metal with a share of the trapped electrons", "neighbours": "O at 1.83, 1.93 and 2.04 Å; nearest metal In at 2.81 Å", "from_the_defect_Å": 1.52, "in_the_perfect_film": "O at 1.80, 1.86, 1.86 and 1.94 Å; nearest metal Zn at 2.96 Å", "moved_from_there_Å": 0.4, "s_electrons_gained_in_r²SCAN": 0.1, "in_the_perfect_film_in_r²SCAN": {"C_Q_MHz": -19.3, "η": 0.74}, "C_Q_MHz": {"r²SCAN": 25.4, "LAK": 26.3, "HSE06": 26.5}, "η": {"r²SCAN": 0.77, "LAK": 0.73, "HSE06": 0.77}}, {"nucleus": "¹¹⁵In of atom 16", "is": "a metal with a share of the trapped electrons", "neighbours": "O at 2.12, 2.15, 2.18 and 2.32 Å; nearest metal Ga at 2.81 Å", "from_the_defect_Å": 1.89, "in_the_perfect_film": "O at 2.06, 2.09, 2.15, 2.18 and 2.23 Å; nearest metal Ga at 3.06 Å", "moved_from_there_Å": 0.38, "s_electrons_gained_in_r²SCAN": 0.08, "in_the_perfect_film_in_r²SCAN": {"C_Q_MHz": -163, "η": 0.75}, "C_Q_MHz": {"r²SCAN": 150, "LAK": 153, "HSE06": 162}, "η": {"r²SCAN": 0.18, "LAK": 0.04, "HSE06": 0.09}}], "other_atoms_within_4_Å": {"columns": "the atom (and its neighbours), its distance from the defect in Å, C_Q in MHz in the perfect film in r²SCAN, the same here in r²SCAN, LAK and HSE06, and η here in r²SCAN", "rows": ["O 158 (InGa2) 2.45 4.07 5.33 4.94 5.52 0.48", "O 96 (InGaZn) 2.67 3.44 3.64 3.34 3.74 0.80", "Ga 36 (4 O) 2.68 15.6 28.6 28.7 29.6 0.34", "O 131 (InGaZn) 2.90 5.20 5.32 4.86 5.56 0.15", "O 74 (InGaZn) 3.03 5.13 5.26 4.92 5.36 0.09", "O 146 (InGa2) 3.06 5.04 4.29 3.92 4.46 0.16", "Zn 65 (3 O) 3.21 50.0 51.9 52.7 52.6 0.39", "Zn 69 (4 O) 3.26 23.2 22.1 22.5 22.7 0.75", "O 89 (In2GaZn) 3.42 4.18 3.84 3.68 3.96 0.80", "Zn 57 (3 O) 3.50 52.7 53.0 53.9 53.9 0.34", "O 166 (InGaZn) 3.51 5.61 5.26 4.89 5.36 0.12", "Zn 53 (4 O) 3.54 43.9 46.0 46.9 46.6 0.49", "O 133 (Zn4) 3.64 3.13 3.16 2.90 3.25 0.43", "O 144 (GaZn2) 3.70 5.04 4.80 4.52 4.86 0.04", "Ga 26 (4 O) 3.82 -13.7 13.9 13.9 14.7 0.92", "Zn 66 (4 O) 3.91 22.0 22.0 22.4 22.3 0.64", "O 154 (In2Ga) 4.00 4.86 4.22 4.04 4.42 0.45"]}, "run_times": ["r²SCAN ground state, with core levels and field gradients, in VASP, 2 runs (167 to 168 atoms): 542 to 650 s each on 16 vCPUs (Intel Xeon).", "LAK ground state, with core levels and field gradients, in VASP (167 atoms): 1,086 s on 16 vCPUs (AMD EPYC).", "HSE06 ground state, with core levels and field gradients, in VASP (167 atoms): 3,255 s on 16 vCPUs (AMD EPYC)."]}